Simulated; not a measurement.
{"property": "migration barrier, by several methods", "host": "WSe2", "host_structure": "bulk 2H", "defect": "interstitial H", "charge": 1, "unpaired_electrons": 0, "definition": "The highest point of the lowest path that was found on which the guest can travel without end in at least one direction, counted from the defect's lowest form (a form is a relaxed local minimum), at a fixed charge and spin. As for diffusion in equilibrium, the path needn't pass through that form, though a guest that starts there has to get out of it first. The guest may take a host atom's site while that atom stays beside it (within 3.3 Å for the lowest form, unless the path has a lower one, and about 4.7 Å on the way, or 0.3 Å more in the larger cell). It leaves out the energy to form the defect, and any trapping at others. That path is r²SCAN's, for travel within the (0 0 1) plane. A rough first look in r²SCAN tried the charges +1 and −1. This one was taken as the lowest of those over part of the gap. It needn't be the stable one at a given Fermi level.", "in_every_method": "The structures are r²SCAN's, in fixed supercells on the host's measured lattice (Schutte et al., 1987, doi:10.1016/0022-4596(87)90057-0), and the other methods' values are at those. A method shares the doubts of those that it builds on. There is no zero-point, thermal or spin–orbit term, and the two functionals have no added dispersion term. The values are for supercells with no spin polarisation, and a state with opposite moments on two parts of the defect can be lower. A charged cell has a uniform background, and no correction, which would nearly cancel in a barrier.", "check_against_measurements": "Only the two functionals were set against measurements of anything like this defect. The search can miss a lower form or path, which no later method would mend, and a measured barrier can include trapping or be along a harder direction.", "methods": [{"method": "r²SCAN", "program": "dft", "how": "Plane-wave PAW DFT, on the host's measured lattice (Schutte et al., 1987, doi:10.1016/0022-4596(87)90057-0), with the supercell fixed and all atoms free, but for one far atom in each layer, whose two coordinates along the layer were fixed to keep the layers in register. Forms were relaxed from many starts and joined by climbing-image elastic bands, in r²SCAN at 420 eV, in 72 sites with one mean-value k-point. The search then went on from its low forms and hops in 192 sites with one mean-value k-point. In all it took 79 relaxations and 43 bands in r²SCAN. r²SCAN's barrier is from single points on the deciding structures, at 520 eV with 2×2×2 k-points. Those runs were made earlier, and aren't among the times below.", "known_error": "It missed 10 loosely measured barriers of interstitials, most in nitrides, by 0.43 eV on average (at worst 1.15 too low).", "barrier_eV": 1.03}, {"method": "HSE06", "program": "dft", "how": "r²SCAN's value, plus the change from r²SCAN to HSE06 in self-consistent single points, in 72 sites at 520 eV with one mean-value k-point.", "known_error": "With its own structures it did about as well as r²SCAN on those.", "barrier_eV": 1.05}, {"method": "RPA+ on r²SCAN's orbitals", "program": "dft", "how": "r²SCAN's value, plus the change from r²SCAN to exact exchange with random-phase correlation and a local short-range correction, evaluated once on r²SCAN's orbitals. That is for the whole cell of 72 sites at 500 eV, without the cores' correlation, at the one k-point (½, ½, 0).", "known_error": "It wasn't checked on this sort of defect, and was no nearer than r²SCAN to other guests' measured barriers. Another k-point moved its change by up to 0.24 eV in a test with a small gap, and by 0.03 or less in four others.", "barrier_eV": 1.02, "each_run_with_its_scf": ["61.2 minutes on 32 vCPUs, with 39 GiB", "52.5 minutes on 32 vCPUs, with 39 GiB"]}, {"method": "RPA+ on HSE06's orbitals", "program": "dft", "how": "HSE06's value, plus the change from HSE06 to exact exchange with random-phase correlation and a local short-range correction, evaluated once on HSE06's orbitals. That is for the whole cell of 72 sites at 500 eV, without the cores' correlation, at the one k-point (½, ½, 0).", "known_error": "It wasn't checked on this sort of defect, and was no nearer than r²SCAN to other guests' measured barriers. Other k-points moved its change by up to 0.05 eV in five hops in Si and Ge.", "barrier_eV": 1.02, "each_run_with_its_scf": ["47.0 minutes on 60 vCPUs, with 50 GiB", "86.3 minutes on 60 vCPUs, with 50 GiB"]}, {"method": "CCSD(T) embedded in RPA+", "program": "dft", "how": "The value in RPA+ on HSE06's orbitals, plus the change when coupled cluster with singles, doubles and perturbative triples replaces it for 74 electrons on and around 1 H, 2 Se and 3 W, in the same cell and at the same k-point. It keeps about 8 to 11 virtual natural orbitals for each occupied one, with an MP2 correction for more. The rest of the crystal stays in RPA+.", "known_error": "It wasn't checked on this sort of defect, and was no nearer than r²SCAN to other guests' measured barriers. A larger region or more virtual orbitals moved it by up to 0.03 eV in five simple closed-shell hops.", "doubts": ["Some of these results are doubtful; see the notes after them."], "barrier_eV": 1.03, "each_run_with_its_scf_and_rpa": ["180.6 minutes on 60 vCPUs, with 56 GiB", "274.3 minutes on 60 vCPUs, with 55 GiB"], "notes_on_the_results": {"doubts": ["The region's orbitals weren't clearly set apart from the rest in both structures, so the two regions may not be alike.", "The program warned of embedding_orbital_count_uncertain, as given below."]}}], "warnings_in_those_runs": {"correlation_precision": "With these settings, the correlated method runs partly below double precision.", "embedding_orbital_count_uncertain": "The ccsd_t region doesn't have a well-defined number of occupied orbitals, so its energy can jump between runs."}, "structures": {"about": "r²SCAN's places in the smaller cell, in Å, of the atoms near the change, at the minimum and then at the saddle, where like atoms are paired by nearness. The saddle needn't lie beside the minimum, so the arrows needn't show a single hop, and an atom's periodic image may be nearer to the guest than the place that is shown. A star marks CCSD(T)'s region.", "unit_cell_ang": [[3.282, 0.0, 0.0], [-1.641, 2.842, 0.0], [0.0, 0.0, 12.96]], "supercell_ang": [[0.0, 11.369, 0.0], [-9.846, 5.685, 0.0], [0.0, 0.0, 12.96]], "atoms": ["H* 0.00 0.00 0.00 → -1.64 0.00 -3.24", "Se* -1.64 -0.94 -4.81 → -1.64 -0.88 -4.78", "Se* -1.66 0.96 -1.69 → -1.63 0.89 -1.69", "W* -1.65 -0.95 0.00 → -1.63 -0.99 -0.01", "W* 0.01 1.91 0.00 → 0.03 1.88 -0.04", "W* 1.66 -0.95 0.00 → 1.65 -0.96 0.00", "Se -1.66 0.96 1.69 → -1.63 0.93 1.62", "Se 0.00 -1.92 -1.69 → 0.02 -1.92 -1.67", "Se 0.00 -1.92 1.69 → 0.01 -1.91 1.67", "Se 1.67 0.96 1.69 → 1.65 0.94 1.66", "Se 1.67 0.96 -1.68 → 1.68 0.93 -1.69", "Se 0.00 1.90 -4.81 → 0.01 1.93 -4.80", "Se -3.28 -1.89 -1.68 → -3.29 -1.92 -1.67", "Se -3.28 1.90 -4.81 → -3.29 1.93 -4.80"]}, "run_times": ["r²SCAN single point, in the DFT code, 2 runs (73 atoms): 19 to 21 s each on 16 vCPUs (AMD EPYC).", "HSE06 single point, in the DFT code, 2 runs (73 atoms): 99 to 109 s each on 16 vCPUs (AMD EPYC).", "RPA+ single point on r²SCAN's orbitals, in the DFT code, 2 runs (73 atoms): 3,149 to 3,674 s each on 32 vCPUs (AMD EPYC).", "RPA+ single point on HSE06's orbitals, in the DFT code, 2 runs (73 atoms): 2,823 to 5,178 s each on 60 vCPUs (AMD EPYC, Intel Xeon).", "CCSD(T) within RPA+ single point on HSE06's orbitals, in the DFT code, 2 runs (73 atoms): 10,835 to 16,458 s each on 60 vCPUs (Intel Xeon)."]}